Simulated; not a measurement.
{"formula": "La2CuMnO6", "space_group": "C2/m", "property": "orbital make-up of the electronic states", "method": {"name": "r²SCAN+U (U = 3 eV on Cu and 1.7 eV on Mn), with Löwdin's projections of the states", "program": "our DFT code", "known_error": "In our tests on eleven compounds of Cr to Ni, VASP's U, which acts on other orbitals than our DFT code's, gave the d states 1 to 9 points more of the valence edge, in one made the lowest empty state another band's, and moved the d states' centre up by up to 0.4 eV and the anion's p down by up to 0.6 in the five where those were compared, while another choice of orbitals often changes a share by 10 to 60% of itself."}, "notes": ["Our DFT code projects the states on free atoms' orbitals, made orthogonal by Löwdin's method, and our own script averages over energy, so counts and shares are approximate.", "A shell's centre is the mean energy of the middle 80% of its filled states, over all its element's atoms, and its marks are the means around their 10% and 90% points. Its count includes its share of the bonds, so a formally empty shell has one too.", "What a shell has below the lowest energy that is counted, as in the 2s bands of N, O and F, is left out, so its count can be short.", "Energies are from the valence-band top, and states are counted down to −12 eV. A shell may have gaps between its marks, so its centre is a mean and needn't be a level. Weight in a distant band can pull a mark far out, and the centre too.", "The U lowers the filled states of the shell that it acts on and raises the empty ones, so these figures depend on its size.", "The shares of the highest filled and the lowest empty state are means over any states that are degenerate with them. Those within 0.3 eV can differ, since a flatter band nearby can outweigh that state.", "The rest of the states lies in shells that aren't named, such as most elements' outer s, or in no orbital, as between the atoms. Most metals' empty p shells aren't projected on, so their neighbours' counts and shares take in part of that weight.", "The d shell of La is wide enough to take in part of the neighbours' states, so its weight in the filled states can be too high.", "The f shell of La is empty in the free atom, so its count is mixed in from other states, and its weight in the filled states depends much on the projection.", "The remaining notes are on the crystal's structure and ground state.", "In our tests on ten oxides and oxychlorides of divalent Cu, the gap in r²SCAN with a U missed measured ones by 0.4 eV on average, and was from 1.0 too narrow to 0.4 too wide.", "r²SCAN+U can choose the wrong magnetic order, or give one to a crystal that really has none.", "Where Cu is beyond divalent, the gap and the moments can be false: r²SCAN with a U gave both to LaCuO₃, whose films are paramagnetic metals (Wang et al., arXiv:2504.07369, 2025).", "With a U, an order of the d orbitals can distort a crystal far more than it really does."], "caution": "The crystal's structure or ground state is in some doubt; see the notes after the results.", "values": {"filled_shells": {"La 5d": {"electrons_per_atom": 1.1, "centre_eV": -3.03, "lower_mark_eV": -5.2, "upper_mark_eV": -1.2}, "La 4f": {"electrons_per_atom": 0.2, "centre_eV": -2.16, "lower_mark_eV": -4.6, "upper_mark_eV": -1.0}, "Cu 3d": {"electrons_per_atom": 9.1, "centre_eV": -3.78, "lower_mark_eV": -5.6, "upper_mark_eV": -1.3}, "Mn 3d": {"electrons_per_atom": 4.8, "centre_eV": -4.03, "lower_mark_eV": -5.7, "upper_mark_eV": -1.2}, "O 2p": {"electrons_per_atom": 4.9, "centre_eV": -2.65, "lower_mark_eV": -5.2, "upper_mark_eV": -0.9}}, "shares_within_0.3_eV_of_the_valence_band_top_percent": {"O 2p": 65, "Cu 3d": 28, "Mn 3d": 2, "La 5d": 1, "La 4f": 1, "the rest": 3}, "shares_within_0.3_eV_of_the_conduction_band_bottom_percent": {"Cu 3d": 60, "Mn 3d": 18, "O 2p": 15, "La 5d": 1, "the rest": 6}, "shares_of_the_highest_filled_state_percent": {"O 2p": 65, "Cu 3d": 31, "La 4f": 1, "La 5d": 1, "the rest": 3}, "shares_of_the_lowest_empty_state_percent": {"Cu 3d": 62, "Mn 3d": 21, "O 2p": 10, "the rest": 6}}, "structure": {"cell": {"a": 9.734, "b": 5.372, "c": 5.44, "beta": 123.82}, "sites": [["La", "4i", 0.251, 0, 0.76], ["Cu", "2a", 0, 0, 0], ["Mn", "2d", 0, 0.5, 0.5], ["O", "4i", 0.2715, 0, 0.3453], ["O", "8j", 0.0423, 0.253, 0.7875]], "relaxed_in": "r²SCAN+U (U = 3 eV on Cu and 1.7 eV on Mn)", "starting_structure": "a calculated one from the Alexandria database"}, "ground_state": {"method": "r²SCAN+U", "program": "our DFT code", "energy_above_hull_meV_per_atom": 0, "magnetic_order": "antiferromagnetic"}, "notes_on_the_results": {"notes": ["The remaining notes are on the crystal's structure and ground state.", "The crystal's relaxation began in space group R-3 with 10 atoms in the primitive cell, and didn't keep that symmetry.", "The electrons with a U may settle in several states, and this is the lowest that a search found in this cell."]}, "run_times": {"this_property": ["Our DFT code, r²SCAN+U single point with density of states (20 atoms, 75 k-points, 770-point k-mesh for the density of states, spin-polarised): 2.6 min on 16 vCPUs (AMD EPYC)."]}}